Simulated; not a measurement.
{"film": "amorphous InGaZnO₄ (cooled at 270 K/ps)", "defect": "a proton", "series": "Protons in whole cells of amorphous In–Ga–Zn oxides, from film to film", "method": "Plane-wave PAW DFT in our DFT code, at the one k-point (¼, ¼, ¼) and at the film's own fixed lattice. r²SCAN found the structures, with the middle of a smooth cutoff at 330 eV in the searches and then at 540 eV. HSE06, DD-PBE0 and HISS are single points at those structures, at 510 eV. DD-PBE0 has 1/ε∞ = 0.279 of exact exchange, by the film's calculated ε∞, and HISS is a double range-separated hybrid. An even number of electrons was relaxed without spin, and then tested for a lower magnetic state in r²SCAN, but not in the hybrids. \"HSE06, relaxed\" has each structure converged again in HSE06. The search alone was at the k-point (½, ½, ½). A site is named by the metals about its O in the perfect film. The proton was relaxed from three starts on every O, and from more on the lower ones, with no anneal of the film. The hydride was relaxed in holes throughout the cell, and again about the lowest. A minimum or a hop wasn't kept if its atoms that move over 0.5 Å are 20 or more, and form a chain across the cell, and so join their own images. A glass can relax for good when it's disturbed. So at low or limiting minima the defect was undone and the film relaxed, and any gain of over 0.05 eV was added back there, and at each minimum that is nearer to that film than to the first. That test can miss a gain, so a low site may still owe some of its depth to one. It can also find a gain that a form hadn't taken, which puts that form too high. At −1, H was also searched throughout the cell as a hydroxyl beside two electrons that metals trap, mostly by drawing two metals together as the O between them made way. That search was at (¼, ¼, ¼), and passed over any form whose undoing left the glass itself lower. Each such form has its own correction for images. It had no hops, so how fast it arises is unknown. Hops between those minima were then tried in rounds, the likeliest to carry the flow first, by nudged elastic bands or from guessed saddles, and each saddle was converged and relaxed down both sides. It gets the lesser of their gains, and lies no lower than either. A converged elastic band also joins its own ends, at its top, and a low one that failed to was run longer, with twice the images. A band can step over a narrow saddle or a gain, or pass through a minimum or a hop that spans the cell, and so may join its ends too low. The search paired only minima whose O lie within 3.5 Å in the perfect film, and tried at most two hops between two O. But the film can shift two O together, so a last stage also allowed pairs whose O lie further apart, and any hop that was guessed to be low. It tried those that were likely to lower the way across, in up to six rounds. The long-range barrier is the top of the lowest way that was found from a site to its own periodic image, over the cell's lowest site, without the zero-point energy. The diffusivity D is that of one defect in equilibrium on the whole periodic network, as the mean of three axes. The search aims at the lowest way in any direction, so D is often that of one channel, which repeats from cell to cell. Rates are from harmonic transition-state theory with quantum modes and no thermal expansion, times Skodje and Truhlar's tunnelling factor for a parabolic barrier. A prefactor is one saddle's rate divided by exp(−barrier/kT), so it includes the zero-point energy, which the barrier leaves out. Every method's rate has r²SCAN's prefactor, in which any other mode within 15 cm⁻¹ of zero counts as 15. The modes are the whole cell's, at the search's settings. A site's share of the time includes its vibrations' free energy, and a rate from the lowest site counts only for that site's share. Only the sites and saddles that matter most were converged at 540 eV, and have their own hybrids and modes. The rest keep the search's energies, moved as those moved on average, though a hybrid can reorder them by a few tenths of an eV. A linear fit of ours, of the hybrids' energies to interatomic distances, then picked any further minima of charge +1 that a hybrid might put under the lowest, and up to three of those were converged too. One was passed over if it lay in another relaxed film, or if its own or a neighbour's undoing showed a gain in r²SCAN, or by that fit one of over half its depth in a hybrid. No value is the fit's. It also picked saddles to converge, where their assumed heights made a hybrid's way across seem too low or too high. A step's free energy is never taken as lower than that of either end. Where unconverged minima more than halved D in that way, the weightiest were converged too. A missed hop would make D too low, and a missed deeper site too high. A real film also has rarer and deeper sites than one cell, and other defects that trap, so fewer defects should move more slowly there. A formation energy has the Fermi level at the same method's conduction edge, with the atoms at rest, counts O from ½O₂ and H from ½H₂, and has Kumagai and Oba's correction for a charge's images, as the mean over the cell's converged structures at that charge. The level is the Fermi level at which the lowest forms that were found at the two charges tie, wherever they lie in the cell. It's counted from that edge, so one in the gap is negative. D at the edge is for the Fermi level at the conduction edge, if the proton freely becomes the cell's lowest hydride or, where that was searched, its lowest hydroxyl beside two trapped electrons, which are assumed not to move. It counts H's own three modes in each. A hydride can in fact hop, which may raise it by several decades where the (+1/−1) level is in the gap, while a lower form at −1 would lower it. In, Ga and Zn count as bonded to O within 2.65, 2.35 and 2.5 Å, and to H within 2.45, 2.2 and 2.25. A bond to O is broken or made if it passes that by 0.15 Å on both sides.", "film's_making": "The film is modelled by 8 cubic, periodic and stoichiometric cells of 168 atoms, with no surface and no hydrogen of their own. A learned potential cooled each from a melt, at 270 K/ps from 1,900 to 700 K, at no pressure. r²SCAN relaxed the cells to zero pressure, though a cube keeps a shear stress of about 1 GPa, and aged them: it put a vacancy (neutral, and +2) or a proton at each O, or a hydride beside each metal atom, relaxed, undid that and relaxed again, and kept any form that was over 0.04 eV lower with no O–O or metal–metal bond. A wider search can still find lower ones. A sputtered or ALD film isn't made so, and its structure may differ.", "known_errors": "In six cells of different compositions, r²SCAN's search went on with more starts at every O and about 70% more hops, but within its limits on which minima it pairs. That moved the barrier by at most 0.04 eV (3%), and D at 300 °C by at most 0.4 of a decade. An anneal by a learned potential, of 32 ps at up to 900 K, then led to a deeper site in two, by 0.12 and 0.18 eV (9 and 15% of the barrier, and about a decade in D), or in all six, by up to 0.5, if changes that span the cell count. In 14 cells the lowest site and the two weightiest saddles were converged again in a cell eight times as large, in r²SCAN at the lower cutoff and with no new search. The heights of 27 saddles moved by 0.12 eV (root mean square; 9% of the mean barrier), and by up to 0.3, while 1 didn't converge. None of those cells was of lowered density. Some of a site's depth in a hybrid may be a gain of the film's that r²SCAN lacks. The remaining tests were of single hops in such films. At the full cutoff and with opposite finite differences, 12 hops' r²SCAN prefactors moved by 0.08 of a decade (root mean square; 20%), but the harmonic approximation itself wasn't tested. At the same structures, 31 r²SCAN barriers differed in VASP by 0.05 eV (root mean square; 6%). Against the RPA at the same structures, 36 barriers of defects with H were on average 12% lower in r²SCAN, and 7 to 8% in HSE06 and DD-PBE0, while HISS's scattered by 12%. For 24 of bare vacancies, the root mean square difference was 5% in HSE06 and DD-PBE0, 10% in r²SCAN and 14% in HISS.", "lab_check": "For H⁺ in crystalline In₂O₃, HSE06's diffusivity at 450 °C was 6 times the measured one, within our bar of 30 times, but its activation energy was 44% (0.21 eV) too high, which misses our bar of 25%. In amorphous InGaZnO₄, HSE06's diffusivity (a geometric mean of eight cells) was off from four measured ones by a factor of 12 (from the logarithms' root mean square), within the bar of 30, being about 12 times too low at 100 °C and 19 times too high at 400. Its activation energy was 54% (0.44 eV) over the slope through those four, which misses the bar of 25%, and the other methods' were 46 to 68% over. The search was widened after the first comparison, in which HSE06 had a factor of 14 and 61%. The four are from one study, by way of a later paper's figure, of films rich in H whose ratio we took to be 1:1:1, and don't lie on one line: deuterium's slope up to 200 °C is 0.89 eV, and H's from 300 °C is 1.29. In crystalline ZnO, where we set no bar as measured slopes disagree, HSE06's diffusivity at 300 °C was about 85 times two measured ones, which traps may lower. Models of films' anneals and transistors' drift that were built on like calculations have missed their tests against measurements.", "cell": {"name": "cell 8", "atoms": "In24 Ga24 Zn24 O96", "side_Å": 12.96, "film's_density_g/cm³": 5.75, "defects_per_cm³": "5e+20"}, "search": "432 relaxations and 419 tried hops (14 of them in the last stage) gave 337 minima and 342 saddles that were kept. Of those, 8 sites and 20 tops were converged at 540 eV and kept, which in r²SCAN at 300 °C have 93% of the defect's time and 31% of the resistance. The main ones are given.", "lowest_sites": [{"site": "O 124 (In2Ga)", "hydrogen": [{"nearest_O_Å": 1.021, "next_O_Å": 1.53, "between_those_O_Å": 2.55, "nearest_O's_metals": "Ga at 2.07 Å (5 O), In at 2.19 Å (5 O), In at 2.26 Å (6 O)", "Bader_charge_e": 0.63}], "film's_change": {"furthest_move": "O by 0.19 Å"}, "over_the_lowest_eV": {"r²SCAN": 0.0, "HSE06": 0.01, "DD-PBE0": 0.03, "HISS": 0.13, "HSE06, relaxed": 0.0}, "share_of_the_defect's_time_in_r²SCAN": {"100 °C": "55%", "400 °C": "25%"}}, {"site": "O 155 (In2Zn)", "hydrogen": [{"nearest_O_Å": 1.008, "next_O_Å": 1.63, "between_those_O_Å": 2.62, "nearest_O's_metals": "Zn at 2.03 Å (5 O), In at 2.27 Å (6 O), In at 2.40 Å (6 O)", "Bader_charge_e": 0.62}], "film's_change": {"furthest_move": "O by 1.08 Å", "move_over_0.5_Å": "5 O and 3 In", "bonds_broken": "6 In–O, 1 Ga–O and 2 Zn–O", "bonds_made": "6 In–O and 1 Ga–O"}, "over_the_lowest_eV": {"r²SCAN": 0.01, "HSE06": 0.0, "DD-PBE0": 0.02, "HISS": 0.11, "HSE06, relaxed": 0.01}, "share_of_the_defect's_time_in_r²SCAN": {"100 °C": "6%", "400 °C": "4%"}}, {"site": "O 95 (In2Zn)", "hydrogen": [{"nearest_O_Å": 0.972, "next_O_Å": 2.2, "between_those_O_Å": 3.09, "nearest_O's_metals": "Zn at 1.94 Å (4 O), In at 2.20 Å (6 O), In at 2.48 Å (6 O)", "Bader_charge_e": 0.6}], "film's_change": {"furthest_move": "O by 0.26 Å"}, "over_the_lowest_eV": {"r²SCAN": 0.04, "HSE06": 0.0, "DD-PBE0": 0.0, "HISS": 0.0, "HSE06, relaxed": 0.01}, "share_of_the_defect's_time_in_r²SCAN": {"100 °C": "13%", "400 °C": "17%"}}, {"site": "O 142 (In2Zn)", "hydrogen": [{"nearest_O_Å": 0.977, "next_O_Å": 1.93, "between_those_O_Å": 2.86, "nearest_O's_metals": "Zn at 1.91 Å (4 O), In at 2.12 Å (6 O)", "Bader_charge_e": 0.59}], "film's_change": {"furthest_move": "In by 2.22 Å", "move_over_0.5_Å": "1 In and 5 O", "bonds_broken": "4 In–O", "bonds_made": "5 In–O"}, "over_the_lowest_eV": {"r²SCAN": 0.09, "HSE06": 0.3, "DD-PBE0": 0.33, "HISS": 0.51, "HSE06, relaxed": 0.31}, "share_of_the_defect's_time_in_r²SCAN": {"100 °C": "19%", "400 °C": "33%"}, "notes": ["Here or in a minimum beside it the film itself has relaxed for good, for which 0.16 eV, from the search, was added to every method's energy."]}], "lowest_way_across_in_r²SCAN": {"steps": 26, "sites": "O 92 (In3), O 109 (InGaZn), O 161 (InGaZn), O 101 (In2Zn), O 75 (Ga2Zn), O 158 (In2Zn), O 131 (In4), O 153 (InGaZn), O 90 (Ga2Zn2), O 88 (In2GaZn), O 104 (In2GaZn), O 146 (In2Zn), O 107 (GaZn3), O 102 (Ga2Zn), O 128 (InGaZn), O 124 (In2Ga), O 92 (In3)"}, "limiting_steps": [{"step": "the proton moves to another O", "top": "a saddle", "sites": ["In2Zn", "In4"], "H_moves_Å": 2.26, "film's_change": {"furthest_move": "O by 0.72 Å", "move_over_0.5_Å": "1 O", "bonds_broken": "1 In–O"}, "hydrogen": [{"nearest_O_Å": 1.168, "next_O_Å": 1.27, "between_those_O_Å": 2.44, "nearest_O's_metals": "In at 2.12 Å (5 O), In at 2.17 Å (5 O), In at 2.22 Å (5 O)", "Bader_charge_e": 0.61}], "atoms_within_3.5_Å_of_the_moving_H_xyz": "H 0.00 0.00 0.00; O 0.94 -0.10 0.69; O -1.04 -0.04 -0.73; In -1.17 -1.99 -0.27; In -2.43 1.07 0.29; In 2.42 1.16 -0.16; O 0.68 -2.43 -1.03; O -1.46 0.94 2.15; In 0.54 0.93 2.62; In 1.62 -2.02 1.43; O -0.46 -2.48 1.64; Ga 1.49 -1.44 -2.38; O 1.53 2.48 1.47; O 2.87 -0.41 -1.70; O -1.55 2.98 -0.59", "imaginary_wavenumber_cm⁻¹": 606, "over_the_lowest_site_eV": {"r²SCAN": 1.03, "HSE06": 1.05, "DD-PBE0": 1.09, "HISS": 1.23, "HSE06, relaxed": 1.06}, "prefactor_from_r²SCAN's_lowest_site_THz": {"100 °C": 530.0, "200 °C": 320.0, "300 °C": 240.0, "400 °C": 190.0}, "share_of_the_network's_resistance_in_r²SCAN": {"100 °C": "13%", "400 °C": "5%"}}, {"step": "the proton moves to another O", "top": "a saddle", "sites": ["In2Zn", "In4"], "H_moves_Å": 2.73, "film's_change": {"furthest_move": "In by 1.28 Å", "move_over_0.5_Å": "2 In and 4 O", "bonds_broken": "2 In–O", "bonds_made": "4 In–O, 1 Ga–O and 1 Zn–O"}, "hydrogen": [{"nearest_O_Å": 1.198, "next_O_Å": 1.27, "between_those_O_Å": 2.43, "nearest_O's_metals": "In at 2.23 Å (6 O), In at 2.25 Å (5 O), In at 2.37 Å (5 O), In at 2.51 Å (6 O)", "Bader_charge_e": 0.59}], "atoms_within_3.5_Å_of_the_moving_H_xyz": "H 0.00 0.00 0.00; O 0.24 0.05 -1.17; O 0.03 -0.39 1.21; In 1.43 -1.60 0.04; In -0.46 2.18 -1.28; O -2.36 -1.03 -0.62; In -2.03 -1.17 1.65; In -0.93 -1.47 -2.29; O -1.69 2.39 0.42; Zn 1.69 2.36 1.02; O 0.05 -2.97 -0.89; O 2.60 1.60 -0.57; Zn 0.52 0.13 3.12; In -3.23 1.03 -0.49; O 2.99 -1.13 -1.24; In 2.32 0.66 -2.44", "imaginary_wavenumber_cm⁻¹": 1005, "over_the_lowest_site_eV": {"r²SCAN": 1.2, "HSE06": 1.22, "DD-PBE0": 1.25, "HISS": 1.41, "HSE06, relaxed": 1.22}, "prefactor_from_r²SCAN's_lowest_site_THz": {"100 °C": 1500.0, "200 °C": 620.0, "300 °C": 380.0, "400 °C": 280.0}, "share_of_the_network's_resistance_in_r²SCAN": {"100 °C": "2%", "400 °C": "6%"}}, {"step": "the proton moves to another O", "top": "a saddle", "sites": ["InGaZn", "In4"], "H_moves_Å": 2.97, "film's_change": {"furthest_move": "In by 0.53 Å", "move_over_0.5_Å": "1 In", "bonds_broken": "1 In–O"}, "hydrogen": [{"nearest_O_Å": 1.214, "next_O_Å": 1.23, "between_those_O_Å": 2.43, "nearest_O's_metals": "In at 2.15 Å (5 O), In at 2.16 Å (5 O), In at 2.36 Å (5 O)", "Bader_charge_e": 0.59}], "atoms_within_3.5_Å_of_the_moving_H_xyz": "H 0.00 0.00 0.00; O 0.11 0.80 0.91; O -0.27 -0.91 -0.78; In -2.14 -0.70 0.15; In 0.83 -0.93 1.98; Ga 0.65 -0.18 -2.27; O 2.03 0.71 -1.45; O 2.14 -1.50 0.33; In 1.50 2.23 0.11; O -1.31 -1.39 1.93; O -2.61 0.99 -0.82; Zn 0.64 -2.82 -1.27; Ga 3.21 -0.14 -0.27; O 3.00 1.13 1.09", "imaginary_wavenumber_cm⁻¹": 854, "over_the_lowest_site_eV": {"r²SCAN": 1.11, "HSE06": 1.13, "DD-PBE0": 1.17, "HISS": 1.31, "HSE06, relaxed": 1.14}, "prefactor_from_r²SCAN's_lowest_site_THz": {"100 °C": 310.0, "200 °C": 150.0, "300 °C": 99.0, "400 °C": 75.0}, "share_of_the_network's_resistance_in_r²SCAN": {"100 °C": "5%", "400 °C": "4%"}}, {"step": "the proton moves to another O", "top": "a saddle", "sites": ["In2Ga", "In3"], "H_moves_Å": 1.96, "film's_change": {"furthest_move": "O by 0.31 Å"}, "hydrogen": [{"nearest_O_Å": 1.148, "next_O_Å": 1.31, "between_those_O_Å": 2.43, "nearest_O's_metals": "In at 2.14 Å (5 O), In at 2.15 Å (6 O), In at 2.44 Å (6 O)", "Bader_charge_e": 0.61}], "atoms_within_3.5_Å_of_the_moving_H_xyz": "H 0.00 0.00 0.00; O 0.68 -0.85 0.36; O -0.77 1.07 0.02; In -0.69 0.29 2.03; In 2.10 -0.35 -1.17; O 0.96 1.17 -2.05; In -2.45 0.21 -0.94; O -1.32 -0.95 -2.26; Ga -0.35 2.42 -1.42; O -2.65 -0.60 1.23; In 1.12 -2.56 1.56; O 0.78 1.68 2.65; O 0.41 -1.19 3.16; Zn -0.19 0.28 -3.39; O 1.45 -1.93 -2.45", "imaginary_wavenumber_cm⁻¹": 693, "over_the_lowest_site_eV": {"r²SCAN": 1.12, "HSE06": 1.17, "DD-PBE0": 1.21, "HISS": 1.38, "HSE06, relaxed": 1.17}, "prefactor_from_r²SCAN's_lowest_site_THz": {"100 °C": 490.0, "200 °C": 240.0, "300 °C": 150.0, "400 °C": 110.0}, "share_of_the_network's_resistance_in_r²SCAN": {"100 °C": "4%", "400 °C": "3%"}, "sets_the_barrier_in": ["r²SCAN"]}, {"step": "the proton turns on its O", "top": "a saddle", "sites": ["In2Zn"], "H_moves_Å": 2.75, "film's_change": {"furthest_move": "O by 1.33 Å", "move_over_0.5_Å": "4 O", "bonds_broken": "2 In–O and 1 Zn–O", "bonds_made": "2 In–O, 1 Ga–O and 2 Zn–O"}, "hydrogen": [{"nearest_O_Å": 0.972, "next_O_Å": 2.25, "between_those_O_Å": 3.1, "nearest_O's_metals": "Zn at 1.97 Å (5 O), In at 2.16 Å (5 O)", "Bader_charge_e": 0.55}], "atoms_within_3.5_Å_of_the_moving_H_xyz": "H 0.00 0.00 0.00; O -0.76 -0.56 0.21; O 1.09 1.13 -1.62; Zn 0.31 2.24 -0.02; Zn -0.91 -0.26 2.15; In -0.06 -2.02 -1.22; O 2.29 -0.44 0.74; O -0.80 1.97 1.57; O -0.98 -0.60 -2.63; O 2.07 2.26 0.71; In -1.77 1.43 -2.26; Zn 2.20 0.98 2.17; In 3.05 0.86 -0.76; O 1.71 -1.62 -2.30; O 0.81 0.11 3.24; O 0.40 -3.34 0.26", "imaginary_wavenumber_cm⁻¹": 192, "over_the_lowest_site_eV": {"r²SCAN": 1.02, "HSE06": 0.97, "DD-PBE0": 0.99, "HISS": 1.06, "HSE06, relaxed": 0.98}, "prefactor_from_r²SCAN's_lowest_site_THz": {"100 °C": 9.9, "200 °C": 12.0, "300 °C": 14.0, "400 °C": 15.0}, "share_of_the_network's_resistance_in_r²SCAN": {"100 °C": "1%", "400 °C": "2%"}, "sets_the_barrier_in": ["DD-PBE0", "HISS"]}, {"step": "the proton turns on its O", "top": "a saddle", "sites": ["Ga2Zn"], "H_moves_Å": 2.45, "film's_change": {"furthest_move": "O by 0.51 Å", "move_over_0.5_Å": "1 O"}, "hydrogen": [{"nearest_O_Å": 0.959, "next_O_Å": 1.91, "between_those_O_Å": 2.76, "nearest_O's_metals": "Ga at 1.86 Å (4 O), Zn at 1.92 Å (4 O)", "Bader_charge_e": 0.58}], "atoms_within_3.5_Å_of_the_moving_H_xyz": "H 0.00 0.00 0.00; O 0.82 -0.43 0.24; O -1.51 -0.02 -1.17; Ga -1.62 1.41 0.06; O -1.31 0.63 1.64; Zn 0.41 -2.13 -0.57; Ga 2.31 0.67 0.43; Zn -1.22 -1.29 1.88; Zn -0.16 -0.18 -2.66; O -1.16 -2.67 0.54; O -0.55 2.91 -0.55; O 1.55 0.67 -2.67; O 0.89 -1.91 -2.43; O 2.46 0.35 2.21; O 2.48 2.31 -0.31", "imaginary_wavenumber_cm⁻¹": 369, "over_the_lowest_site_eV": {"r²SCAN": 1.22, "HSE06": 1.0, "DD-PBE0": 0.97, "HISS": 0.84, "HSE06, relaxed": 1.02}, "prefactor_from_r²SCAN's_lowest_site_THz": {"100 °C": 0.097, "200 °C": 0.16, "300 °C": 0.22, "400 °C": 0.27}, "share_of_the_network's_resistance_in_r²SCAN": {"100 °C": "0%", "400 °C": "0%"}, "sets_the_barrier_in": ["HSE06", "HSE06, relaxed"]}], "long-range_barrier_eV": {"r²SCAN": 1.12, "HSE06": 1.0, "DD-PBE0": 0.99, "HISS": 1.06, "HSE06, relaxed": 1.02}, "its_range_across_methods": {"eV": 0.13, "percent_of_their_mean": 13}, "that_barrier_plus_the_lowest_site's_formation_energy_eV": {"r²SCAN": -0.02, "HSE06": 0.06, "DD-PBE0": 0.43, "HISS": 0.36, "HSE06, relaxed": 0.11}, "level_(+1/−1)_between_the_lowest_forms,_with_H⁻_alone_at_−1,_from_the_conduction_edge_eV": {"r²SCAN": 1.0, "HSE06": 0.84, "DD-PBE0": 0.43, "HISS": 0.54, "HSE06, relaxed": 0.8}, "that_level_with_the_lower_of_H⁻_and_a_hydroxyl_beside_two_trapped_electrons_eV": {"r²SCAN": 0.5, "HSE06": 0.3, "DD-PBE0": -0.09, "HISS": 0.06, "HSE06, relaxed": 0.24}, "methods_agree_on_that_one's_sign": false, "diffusivity": {"100 °C": {"log10_of_D_in_cm²/s": {"r²SCAN": -16.0, "HSE06": -15.8, "DD-PBE0": -15.9, "HISS": -15.5, "HSE06, relaxed": -15.8}, "range_in_decades": 0.5, "log10_of_D_at_the_edge": {"r²SCAN": -16.0, "HSE06": -15.8, "HISS": -15.5, "HSE06, relaxed": -15.8}, "proton's_over_deuteron's_in_r²SCAN": 1.8}, "200 °C": {"log10_of_D_in_cm²/s": {"r²SCAN": -13.1, "HSE06": -12.8, "DD-PBE0": -12.9, "HISS": -12.6, "HSE06, relaxed": -12.8}, "range_in_decades": 0.4, "log10_of_D_at_the_edge": {"r²SCAN": -13.1, "HSE06": -12.8, "DD-PBE0": -14.4, "HISS": -12.7, "HSE06, relaxed": -12.8}, "proton's_over_deuteron's_in_r²SCAN": 1.7}, "300 °C": {"log10_of_D_in_cm²/s": {"r²SCAN": -11.2, "HISS": -10.8}, "range_in_decades": 0.3, "log10_of_D_at_the_edge": {"r²SCAN": -11.2}, "proton's_over_deuteron's_in_r²SCAN": 1.6}, "400 °C": {"log10_of_D_in_cm²/s": {"r²SCAN": -9.8, "HSE06": -9.5, "DD-PBE0": -9.6, "HISS": -9.6, "HSE06, relaxed": -9.5}, "range_in_decades": 0.3, "log10_of_D_at_the_edge": {"r²SCAN": -9.8, "HSE06": -9.5, "DD-PBE0": -10.6, "HISS": -9.6, "HSE06, relaxed": -9.5}, "proton's_over_deuteron's_in_r²SCAN": 1.6}}, "Arrhenius_fit_of_D": {"activation_energy_eV": {"r²SCAN": 1.03, "HSE06": 1.04, "DD-PBE0": 1.05, "HISS": 0.98, "HSE06, relaxed": 1.05}, "log10_of_D0_in_cm²/s": {"r²SCAN": -2.1, "HSE06": -1.7, "DD-PBE0": -1.7, "HISS": -2.2, "HSE06, relaxed": -1.7}}, "notes": ["In the search, the defect was undone at 73 minima of charge +1, and gains of up to 0.16 eV were added back at 15 of all 337.", "At 1 of these sites and saddles the modes failed, or didn't suit a minimum or a saddle, so the others' stand in.", "Of the minima that held D down, 1 was converged and kept.", "At 2 of the converged sites and tops the run in relaxed HSE06 failed or moved away, so the HSE06 single point stands in, plus the others' mean change on relaxing."], "run_times": ["rough r²SCAN relaxations of a search, in our DFT code, 75 runs (168 atoms): 33 to 439 s each on 4 vCPUs (AMD EPYC, Intel Xeon).", "rough r²SCAN searches for saddles, from guesses or nudged elastic bands, with their descents, in our DFT code, 135 runs (169 atoms): 592 to 4,627 s each on 4 vCPUs (AMD EPYC, Intel Xeon).", "rough r²SCAN searches for saddles, from guesses or nudged elastic bands, with their descents, in our DFT code, 14 runs (169 atoms): 127 to 1,294 s each on 8 vCPUs (AMD EPYC, Intel Xeon).", "rough r²SCAN relaxations of a search, in our DFT code, 4 runs (168 atoms): 26 to 123 s each on 8 vCPUs (AMD EPYC, Intel Xeon).", "r²SCAN relaxation and single point, in our DFT code, 7 runs (169 atoms): 12 to 21 s each on one H200.", "single points in HSE06, DD-PBE0, HISS, with the search for lower states, in our DFT code, 17 runs (169 atoms): 38 to 71 s each on one H200.", "HSE06 relaxation and single point, in our DFT code, 5 runs (169 atoms): 22 to 31 s each on one H200.", "the whole cell's rough r²SCAN force constants, by finite differences, in our DFT code, 16 runs (169 atoms): 120 to 189 s each on one H200.", "HSE06 relaxation and single point, in our DFT code, 3 runs (169 atoms): 21 to 25 s each on one H100.", "r²SCAN saddle search and single point, in our DFT code, 10 runs (169 atoms): 14 to 22 s each on one H200.", "HSE06 saddle search and single point, in our DFT code, 10 runs (169 atoms): 28 to 79 s each on one H200.", "the whole cell's rough r²SCAN force constants, by finite differences, in our DFT code, 12 runs (169 atoms): 137 to 176 s each on one H100.", "the molecule H₂ in each method, in our DFT code (2 atoms): 52 s on one H200.", "r²SCAN saddle search and single point, in our DFT code, 10 runs (169 atoms): 209 to 722 s each on 8 vCPUs (AMD EPYC, Intel Xeon).", "single points in HSE06, DD-PBE0, HISS, with the search for lower states, in our DFT code, 11 runs (169 atoms): 44 to 58 s each on one H100.", "HSE06 saddle search and single point, in our DFT code, 10 runs (169 atoms): 32 to 47 s each on one H100.", "r²SCAN relaxation and single point, in our DFT code (169 atoms): 182 s on 8 vCPUs (AMD EPYC)."]}